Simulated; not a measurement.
{"formula": "La3RuAu2", "space_group": "Cmmm", "property": "electric field gradients and quadrupole couplings", "method": {"name": "r²SCAN", "program": "dft", "known_error": "In our tests on 74 crystals, 83 quadrupole couplings of various elements lay typically 10% from the measured ones, and within 25% four times in five, though small ones can be far off."}, "notes": ["Spin–orbit coupling is left out, which can move the gradients at and beside Au. In our tests it moved some heavy elements' by next to nothing, and Bi's in Bi₂Se₃ by over half."], "caution": "Some of these results are doubtful; see the notes after them.", "structure": {"cell": {"a": 5.276, "b": 15.472, "c": 7.461}, "sites": [["La", "4k", 0, 0, 0.2354], ["La", "8n", 0, 0.3263, 0.2349], ["Ru", "4i", 0, 0.1814, 0], ["Au", "2b", 0.5, 0, 0], ["Au", "2c", 0.5, 0, 0.5], ["Au", "4j", 0, 0.1594, 0.5]], "relaxed_in": "r²SCAN", "starting_structure": "a calculated one from the Alexandria database"}, "values": {"sites": null}, "ground_state": {"method": "r²SCAN", "program": "dft", "energy_above_hull_meV_per_atom": 73, "magnetic_order": "none"}, "notes_on_the_results": {"notes": ["The gradients are for atoms at rest. Vzz is the tensor's principal value of largest size, in 10²¹ V/m², and η its asymmetry. C_Q is the size of eQVzz/h, for ¹⁹⁷Au, which has spin 3/2 and Q = +547 mb (Stone, IAEA, INDC(NDS)-0833, 2021). A site's number counts its element's sites in the structure's order. None is given as a value, since a gradient at Au didn't settle.", "At Au1, Vzz = −3.41 along b and η = 0.56, so ¹⁹⁷Au has C_Q = 45.1 MHz and its NQR line at 23.7 MHz. A coarser mesh of k-points changes it by 10%.", "At Au2, Vzz = −3.19 along a and η = 0.88, so ¹⁹⁷Au has C_Q = 42.1 MHz and its NQR line at 23.6 MHz. A coarser mesh of k-points changes it by 9%.", "The gradient at Au3 didn't settle, since its Vzz of about +1.32 changes by 0.34 on a coarser mesh of k-points.", "By Löwdin's projections, Au1's d orbitals hold 9.59 electrons, and dxy + dx²−y² − (dxz + dyz)/2 − dz² is −0.01, with z along the axis of Vzz; Au2's d orbitals hold 9.63 electrons, and dxy + dx²−y² − (dxz + dyz)/2 − dz² is +0.01, with z along the axis of Vzz. These counts move charge from anions to cations, so they compare only between sites with like neighbours, and to about 0.03 electron. A positive imbalance makes Vzz more positive, but uneven p orbitals, which aren't counted, often outweigh it.", "Vzz at other sites: La1 −2.20, La2 +2.55, Ru −3.59.", "At another element's site that isn't called unsure, a coarser mesh of k-points may change the gradient by up to a quarter, or by 0.04 × 10²¹ V/m² where it is small."]}, "run_times": {"this_property": ["r²SCAN single point with electric field gradients, 2 runs (12 atoms, 800 eV cutoff): 44 s (320 k-points) and 1.9 min (648 k-points) on 16 vCPUs (AMD EPYC).", "r²SCAN single point (12 atoms, 320 k-points): 21 s on 16 vCPUs (AMD EPYC).", "Together these used 48 vCPU-minutes."]}}